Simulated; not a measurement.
{"material": "amorphous La₀.₉B₀.₁O₁.₅ on GaN", "family": "amorphous insulators on GaN and silicon carbide", "design": {"channel": "GaN", "host": "La", "guest": "B", "share": 0.1, "nitrogen": 0}, "what": "one cell of amorphous La₀.₉B₀.₁O₁.₅", "formula": "La34B4O57", "method": "Quenched from the melt with the learned potential PET-MAD, which also gave the vibrations, and relaxed with its cell in r²SCAN (our DFT code). The gap with vibrations is from one snapshot, so its difference from the gap at rest is noisy. A gap is at Γ. It passes over one filled level for every 20 anions, and up to as many empty ones that are spread over fewer than ten atoms. The optical permittivity is from r²SCAN in VASP.", "check_against_measurements": {"summary": "Barriers for holes were compared with 18 photoemission values from three groups, mostly of simple oxides on GaN. A change of insulator within one group's values was 0.63 eV off, against 1.03 eV for predicting no change, but among the metal oxides alone it was hardly better than predicting no change. Barriers for electrons failed the same check (1.6 eV off, no better than no change), and oxynitrides, the interface's own dipole and the other properties are unchecked.", "properties": {"barrier for holes": {"bar": "missed, with an error in a change of 0.63 eV, where 0.5 was allowed and predicting no change gives 1.03", "least_change_taken_as_resolved": "0.65 eV"}}, "failed": {"barrier for electrons": "an error in a change of 1.63 eV, against a bar of 0.50 and 1.60 for predicting no change"}}, "known_limit": "Against 12 measured cases on GaN and SiC, ten of this method's conduction edges were within about 0.8 eV, as often high as low. MgO's was about 3 eV too low, and that of an oxide of Al and Ti 1.5 eV too high. So a change in the barrier for electrons between insulators was no better than predicting none.", "caveats": ["By our own rule, a cell is partly crystallised if its cations' strongest Bragg peak is over half a perfect crystal's. Glassy ones have 0.15 to 0.4 of it, and some lie between.", "The hybrid's gaps of these glasses can miss those of real films by about 2 eV either way. Silica's is 9.9 eV against a measured 8.9 (Afanas'ev and Stesmans, 2000), and MgO's barriers on GaN are 2.3 eV for holes and 0.1 for electrons, against a measured 1.2 and 2.8 (Supardan and colleagues, 2019)."], "quench_ps": 14.1, "partly_crystallised": false, "density_g_cm3": 5.933, "optical_permittivity_zz": 4.057, "gap_ev": {"r2scan": 3.839, "hse06": 4.847, "dielectric_dependent_pbe0": 5.557, "dielectric_dependent_pbe0_with_vibrations": 5.113}, "cations": {"B": {"anions_around": 3.0, "median_bond_angstrom": 1.382}, "La": {"anions_around": 6.588, "median_bond_angstrom": 2.487}}, "largest_force_left_ev_angstrom": 0.093, "structure_from_learned_potential": {"lattice_angstrom": [[11.657, 0.0, 0.0], [0.0, 11.657, 0.0], [0.0, 0.0, 11.657]], "sites_fractional": [["La", 0.2702, 0.5859, 0.2879], ["O", 0.683, 0.3107, 0.5193], ["La", 0.5584, 0.4793, 0.5194], ["La", 0.2153, 0.7942, 0.8706], ["O", 0.232, 0.9026, 0.57], ["La", 0.8839, 0.8822, 0.8416], ["La", 0.2309, 0.1184, 0.8033], ["O", 0.5947, 0.1645, 0.724], ["O", 0.8787, 0.415, 0.7562], ["La", 0.2231, 0.3984, 0.6017], ["O", 0.2583, 0.6958, 0.448], ["O", 0.805, 0.2695, 0.13], ["O", 0.012, 0.134, 0.6985], ["La", 0.739, 0.2544, 0.3265], ["O", 0.611, 0.6816, 0.9125], ["La", 0.5406, 0.2875, 0.8924], ["O", 0.4, 0.4983, 0.8565], ["B", 0.5318, 0.7411, 0.85], ["O", 0.0856, 0.3379, 0.4592], ["O", 0.9189, 0.0788, 0.9457], ["O", 0.5541, 0.4515, 0.7299], ["La", 0.2116, 0.888, 0.3515], ["O", 0.0058, 0.411, 0.0384], ["La", 0.7409, 0.7682, 0.0781], ["La", 0.5498, 0.7009, 0.3004], ["La", 0.734, 0.5569, 0.7907], ["O", 0.0169, 0.7998, 0.3869], ["La", 0.8864, 0.4099, 0.5499], ["O", 0.5538, 0.7673, 0.7363], ["O", 0.5878, 0.8605, 0.1647], ["O", 0.885, 0.1739, 0.443], ["La", 0.9674, 0.2673, 0.8935], ["O", 0.6479, 0.5996, 0.1561], ["O", 0.8949, 0.9212, 0.1429], ["La", 0.4674, 0.1803, 0.5588], ["O", 0.1292, 0.3889, 0.7928], ["O", 0.5318, 0.186, 0.3413], ["O", 0.5328, 0.6948, 0.5022], ["La", 0.3901, 0.8662, 0.0972], ["La", 0.7658, 0.1228, 0.6101], ["O", 0.8618, 0.4326, 0.3327], ["O", 0.7473, 0.7957, 0.3846], ["B", 0.4447, 0.4954, 0.7518], ["O", 0.0701, 0.9415, 0.7454], ["O", 0.4704, 0.5071, 0.3212], ["B", 0.0166, 0.0179, 0.6735], ["O", 0.1911, 0.8325, 0.1589], ["O", 0.392, 0.3492, 0.4877], ["La", 0.0411, 0.3692, 0.2433], ["O", 0.8725, 0.6521, 0.1784], ["O", 0.9692, 0.9799, 0.5707], ["O", 0.7158, 0.9122, 0.9405], ["La", 0.3662, 0.7314, 0.6057], ["O", 0.4019, 0.8667, 0.2988], ["O", 0.0037, 0.566, 0.5574], ["O", 0.871, 0.625, 0.9349], ["O", 0.261, 0.9726, 0.9559], ["La", 0.8071, 0.4709, 0.0889], ["O", 0.877, 0.7391, 0.698], ["La", 0.0499, 0.7679, 0.5847], ["O", 0.1362, 0.199, 0.9699], ["O", 0.1802, 0.6873, 0.7103], ["O", 0.2402, 0.206, 0.6155], ["O", 0.3511, 0.2583, 0.8485], ["La", 0.2409, 0.3843, 0.9698], ["La", 0.8924, 0.9573, 0.3367], ["O", 0.3827, 0.0016, 0.6684], ["La", 0.4988, 0.5512, 0.0338], ["La", 0.705, 0.7873, 0.5812], ["O", 0.4383, 0.3628, 0.0689], ["La", 0.0922, 0.1471, 0.4828], ["O", 0.7411, 0.5646, 0.5682], ["La", 0.572, 0.9861, 0.8134], ["La", 0.0457, 0.688, 0.0965], ["O", 0.1615, 0.6094, 0.9528], ["O", 0.7338, 0.0625, 0.268], ["La", 0.7535, 0.0748, 0.0664], ["O", 0.5783, 0.11, 0.9704], ["O", 0.2341, 0.3907, 0.2103], ["O", 0.7435, 0.9535, 0.7101], ["O", 0.0449, 0.8361, 0.9584], ["O", 0.671, 0.4428, 0.9487], ["O", 0.3923, 0.6722, 0.1523], ["La", 0.5605, 0.9913, 0.3373], ["O", 0.4326, 0.7808, 0.9007], ["O", 0.0747, 0.5624, 0.2646], ["O", 0.0859, 0.0472, 0.297], ["La", 0.8956, 0.6334, 0.3683], ["La", 0.4129, 0.3238, 0.2664], ["B", 0.3178, 0.9838, 0.5705], ["O", 0.6274, 0.0192, 0.5169], ["La", 0.0788, 0.0072, 0.0681], ["O", 0.387, 0.5337, 0.6534], ["O", 0.3409, 0.0388, 0.4678], ["La", 0.0278, 0.5605, 0.8056]]}, "structure_after_r2scan": {"lattice_angstrom": [[11.873, 0.081, -0.207], [0.081, 11.916, -0.117], [-0.207, -0.117, 11.237]], "sites_fractional": [["La", 0.2531, 0.5994, 0.2327], ["O", 0.6919, 0.297, 0.5193], ["La", 0.5599, 0.4765, 0.5148], ["La", 0.2467, 0.7498, 0.9295], ["O", 0.2493, 0.9092, 0.5545], ["La", 0.8759, 0.8674, 0.8497], ["La", 0.2365, 0.1111, 0.8129], ["O", 0.6278, 0.1607, 0.7565], ["O", 0.8822, 0.4269, 0.7816], ["La", 0.2218, 0.3973, 0.5855], ["O", 0.3185, 0.7131, 0.404], ["O", 0.7478, 0.2421, 0.1075], ["O", 0.9336, 0.1762, 0.6964], ["La", 0.7405, 0.2517, 0.3188], ["O", 0.589, 0.6746, 0.9316], ["La", 0.5537, 0.2617, 0.9315], ["O", 0.3917, 0.5115, 0.8564], ["B", 0.5364, 0.7398, 0.8482], ["O", 0.1933, 0.3068, 0.3858], ["O", 0.905, 0.0671, 0.9655], ["O", 0.5424, 0.4441, 0.7312], ["La", 0.2215, 0.8793, 0.332], ["O", 0.9568, 0.397, 0.0649], ["La", 0.7272, 0.7557, 0.0927], ["La", 0.5062, 0.718, 0.2997], ["La", 0.7208, 0.5425, 0.8119], ["O", 0.0405, 0.8028, 0.4227], ["La", 0.8769, 0.3789, 0.5697], ["O", 0.5738, 0.7409, 0.7334], ["O", 0.6176, 0.8986, 0.184], ["O", 0.9497, 0.2459, 0.4146], ["La", 0.9429, 0.2595, 0.9114], ["O", 0.6292, 0.6102, 0.1812], ["O", 0.8914, 0.8876, 0.1319], ["La", 0.4604, 0.1989, 0.6187], ["O", 0.1453, 0.4125, 0.7729], ["O", 0.5412, 0.1994, 0.295], ["O", 0.5453, 0.6818, 0.4952], ["La", 0.4416, 0.9232, 0.063], ["La", 0.7547, 0.1034, 0.5905], ["O", 0.8419, 0.4374, 0.3352], ["O", 0.7884, 0.7836, 0.4024], ["B", 0.4391, 0.4965, 0.7488], ["O", 0.0537, 0.0161, 0.7487], ["O", 0.437, 0.5113, 0.29], ["B", 0.9858, 0.0754, 0.6701], ["O", 0.1622, 0.7872, 0.1557], ["O", 0.4144, 0.3447, 0.4968], ["La", 0.0475, 0.3727, 0.2564], ["O", 0.8624, 0.6399, 0.1968], ["O", 0.965, 0.0249, 0.5573], ["O", 0.7043, 0.8975, 0.9338], ["La", 0.3729, 0.7294, 0.6062], ["O", 0.4012, 0.907, 0.2622], ["O", 0.0308, 0.5003, 0.5581], ["O", 0.8499, 0.6674, 0.9303], ["O", 0.2605, 0.9649, 0.9737], ["La", 0.7856, 0.4658, 0.1316], ["O", 0.9184, 0.7318, 0.6768], ["La", 0.0717, 0.838, 0.625], ["O", 0.1288, 0.2095, 0.9551], ["O", 0.2009, 0.7138, 0.7182], ["O", 0.2112, 0.2055, 0.6232], ["O", 0.3835, 0.239, 0.8137], ["La", 0.2419, 0.3882, 0.955], ["La", 0.9013, 0.9271, 0.3386], ["O", 0.3784, 0.0106, 0.6784], ["La", 0.4925, 0.535, 0.0524], ["La", 0.7234, 0.7512, 0.5828], ["O", 0.428, 0.3464, 0.0641], ["La", 0.1133, 0.1451, 0.4513], ["O", 0.743, 0.5459, 0.5916], ["La", 0.5786, 0.9724, 0.7812], ["La", 0.0092, 0.6783, 0.0809], ["O", 0.152, 0.5831, 0.9677], ["O", 0.7512, 0.0643, 0.3636], ["La", 0.7388, 0.0454, 0.075], ["O", 0.548, 0.0674, 0.9829], ["O", 0.2225, 0.4133, 0.1654], ["O", 0.7559, 0.9306, 0.6904], ["O", 0.0566, 0.8217, 0.9279], ["O", 0.6573, 0.4399, 0.969], ["O", 0.3864, 0.6989, 0.1057], ["La", 0.5438, 0.0216, 0.3548], ["O", 0.4455, 0.8107, 0.8701], ["O", 0.0705, 0.5642, 0.2785], ["O", 0.0847, 0.0219, 0.2731], ["La", 0.9272, 0.6241, 0.3991], ["La", 0.3789, 0.3235, 0.2775], ["B", 0.3271, 0.9954, 0.5668], ["O", 0.5776, 0.0282, 0.5558], ["La", 0.0744, 0.9874, 0.058], ["O", 0.3848, 0.5365, 0.644], ["O", 0.3472, 0.0593, 0.4704], ["La", 0.0308, 0.5676, 0.7716]]}, "run_times": ["r²SCAN and HSE06 on the channel's crystal in our DFT code (4 atoms): 11 s on 16 vCPUs (Intel Xeon).", "melt, quench and vibrations of the glass with PET-MAD, 6 runs (95 atoms): 831 to 1,087 s each on 4 vCPUs (Intel Xeon).", "r²SCAN relaxation of the glass in our DFT code, 6 runs (95 atoms): 222 to 723 s each on 16 vCPUs (AMD EPYC, Intel Xeon).", "levels of the glass in our DFT code, once with HSE06 and twice with dielectric-dependent PBE0, 6 runs (95 atoms): 248 to 465 s each on 16 vCPUs (AMD EPYC, Intel Xeon).", "melt and quench of the insulator on the channel with PET-MAD, 10 runs (277 atoms): 621 to 2,368 s each on 16 vCPUs (AMD EPYC, Intel Xeon).", "r²SCAN relaxation of the stack in our DFT code, 10 runs (367 atoms): 546 to 1,194 s each on 16 vCPUs (AMD EPYC, Intel Xeon)."]}